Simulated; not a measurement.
{"formula": "Sr2Fe2P2N", "space_group": "C2/m", "property": "electric field gradients and quadrupole couplings", "method": {"name": "r²SCAN", "program": "dft", "known_error": "In our tests on 74 crystals, none a known magnet or with a U, 83 quadrupole couplings lay typically 10% from the measured ones, but small ones can be far off, and in four salts with nearly degenerate d orbitals Fe's Mössbauer splittings were mostly 1.6 to 3 times too large."}, "notes": ["The gradients are for atoms at rest. Vzz is the tensor's principal value of largest size. A coupling is the size of eQVzz/h, for the isotope's tabulated quadrupole moment Q (Stone, IAEA, INDC(NDS)-0833, 2021).", "The gradients are those of the magnetic state, whose order, uneven filling of the orbitals or slight distortion can give a site a gradient or an asymmetry that the structure's symmetry forbids. Where it makes a site's atoms differ, the largest is given. An NQR line leaves out the hyperfine field of that order, which would split it.", "The remaining notes are on the crystal's structure and ground state.", "r²SCAN's large moments can open a gap in a chalcogenide or pnictide of Fe, Co or Ni that is really a metal, as FeSe is, though a real gap may also be over twice as wide.", "r²SCAN can choose the wrong magnetic order, or give one to a crystal that really has none."], "caution": "Some of these results are doubtful; see the notes after them.", "values": {"sites": {"Sr": {"Vzz_1e21_V_per_m2": -1.7, "asymmetry": 0.29, "isotope": "87Sr", "quadrupole_coupling_size_MHz": 12.5, "highest_NQR_line_MHz": 2.07}, "Fe": {"Vzz_1e21_V_per_m2": 3.01, "asymmetry": 0.49}, "P": {"Vzz_1e21_V_per_m2": -0.66, "asymmetry": 0.93}, "N": {"Vzz_1e21_V_per_m2": -1.1, "asymmetry": 0.32, "Vzz_axis": "towards a neighbouring Fe", "isotope": "14N", "quadrupole_coupling_size_MHz": 0.543, "highest_NQR_line_MHz": 0.451}}}, "structure": {"cell": {"a": 11.197, "b": 3.865, "c": 7.058, "beta": 122.39}, "sites": [["Sr", "4i", 0.4461, 0, 0.698], ["Fe", "4i", 0.1843, 0, 0.069], ["P", "4i", 0.191, 0, 0.7409], ["N", "2a", 0, 0, 0]], "relaxed_in": "r²SCAN", "starting_structure": "a calculated one from the Alexandria database"}, "ground_state": {"method": "r²SCAN", "program": "dft", "energy_above_hull_meV_per_atom": 0, "magnetic_order": "antiferromagnetic"}, "notes_on_the_results": {"notes": ["By Löwdin's projections, N's p orbital along the axis of Vzz holds 1.43 electrons, and the two across it 1.42 each on average. These counts move charge from anions to cations, so they compare only between sites with like neighbours, and to about 0.03 electron. In our tests an imbalance of under 0.2 electron followed the gradient poorly.", "Where the asymmetry is near 1, Vzz's sign and axis say little.", "The remaining notes are on the crystal's structure and ground state.", "In its magnetic order, a distortion shifts atoms by up to 0.02 Å, which is averaged out in the structure that is given."]}, "run_times": {"this_property": ["r²SCAN single point with electric field gradients (28 atoms, 96 k-points, spin-polarised): 41 s on 16 vCPUs (AMD EPYC).", "r²SCAN single point (28 atoms, 96 k-points, spin-polarised): 57 s on 16 vCPUs (AMD EPYC).", "Together these used 26 vCPU-minutes."]}}